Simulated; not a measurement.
{"series": "Ions by the loss of O from MnOBrₙ, in the gas", "what_changes": "the number of Br ligands, n", "about": "These values are gathered from the members' own records, and the series may have further members that aren't given here. A pair of members is compared in the methods that have both. The methods disagree on it if two put it in opposite orders, each by more than any stated margin, and it's otherwise too close to tell if one is within that margin. Signs are counted likewise. A percentage is null where the mean size is within the margin. Agreement between methods doesn't show that they're right.", "quantities": [{"quantity": "the threshold at 0 K of dissociative attachment, with the electron on what is lost, in eV", "methods_and_checks": ["A threshold is the least energy that an electron has to bring for the parts at rest, with no barrier or resonance calculated, and a negative one means that the step gives out energy. Single points in PySCF, in a triple-zeta basis with diffuse functions (quadruple zeta for CCSD(T)), on ωB97X-D3(BJ) structures, with a shared spin–orbit shift and, unless the value is vertical, zero-point energy. A member may never have been made. Each ion has the lowest form that any start reached. Other isomers weren't searched for, and may lie lower. Thresholds of attachment aren't checked against measurements."], "members": [{"member": "e⁻ + MnO → Mn + O⁻", "ωB97M-V": 2.03, "PBE0-D3(BJ)": 2.6, "r²SCAN-D4": 3.33, "B2GP-PLYP-D3(BJ)": 1.84, "CCSD(T)": 2.31}, {"member": "e⁻ + MnOBr → MnBr + O⁻", "note": "In ωB97M-V, MnOBr is a mixture of spins (⟨S²⟩ is 6.79, against 6.00 for a pure quintet), and no energy is corrected for that.", "ωB97M-V": 2.57, "PBE0-D3(BJ)": 2.56, "r²SCAN-D4": 2.76, "B2GP-PLYP-D3(BJ)": 2.38, "CCSD(T)": 2.55}, {"member": "e⁻ + MnOBr2 → MnBr2 + O⁻", "note": "ωB97M-V is 0.35 eV from CCSD(T) for this value, so the main value is unsure. CCSD(T) is unsure, since its triples move it by 0.91 eV for this value. Its own record has more doubts.", "ωB97M-V": 0.65, "PBE0-D3(BJ)": 0.92, "r²SCAN-D4": 1.82, "B2GP-PLYP-D3(BJ)": 0.24, "CCSD(T)": 1.0}], "agreement": {"margin": 0.05, "all methods": {"on_each_member's_sign": {"agree": 3, "disagree": 0}, "on_each_pair's_order": {"agree": 2, "disagree": 1}}, "PBE0-D3(BJ) against ωB97M-V": {"on_each_member's_sign": {"agree": 3, "disagree": 0}, "on_each_pair's_order": {"agree": 2, "disagree": 0, "too_close_to_tell": 1}, "mean_difference": 0.277, "mean_absolute_difference_as_percent_of_the_mean_size": 16.2, "mean_absolute_difference_in_changes_between_members_as_percent_of_their_mean_size": 30.2}, "r²SCAN-D4 against ωB97M-V": {"on_each_member's_sign": {"agree": 3, "disagree": 0}, "on_each_pair's_order": {"agree": 2, "disagree": 1}, "mean_difference": 0.887, "mean_absolute_difference_as_percent_of_the_mean_size": 50.7, "mean_absolute_difference_in_changes_between_members_as_percent_of_their_mean_size": 57.8}, "B2GP-PLYP-D3(BJ) against ωB97M-V": {"on_each_member's_sign": {"agree": 3, "disagree": 0}, "on_each_pair's_order": {"agree": 3, "disagree": 0}, "mean_difference": -0.263, "mean_absolute_difference_as_percent_of_the_mean_size": 15.0, "mean_absolute_difference_in_changes_between_members_as_percent_of_their_mean_size": 11.5}, "CCSD(T) against ωB97M-V": {"on_each_member's_sign": {"agree": 3, "disagree": 0}, "on_each_pair's_order": {"agree": 3, "disagree": 0}, "mean_difference": 0.203, "mean_absolute_difference_as_percent_of_the_mean_size": 12.4, "mean_absolute_difference_in_changes_between_members_as_percent_of_their_mean_size": 19.3}}}, {"quantity": "the threshold at 0 K of dissociative ionisation, in eV", "methods_and_checks": ["A threshold is the least energy that an electron has to bring for the parts at rest, with no barrier or resonance calculated, and a negative one means that the step gives out energy. Single points in PySCF, in a triple-zeta basis with diffuse functions (quadruple zeta for CCSD(T)), on ωB97X-D3(BJ) structures, with a shared spin–orbit shift and, unless the value is vertical, zero-point energy. A member may never have been made. Each ion has the lowest form that any start reached. Other isomers weren't searched for, and may lie lower. The check that follows covers only the members that are marked as within it. On 16 measured thresholds of dissociative ionisation (of halomethanes, three hydrides and three carbonyls), ωB97M-V is off by a mean of 0.25 eV (2.1%), which passes the limit of 3% that was set beforehand, as do its trends."], "members": [{"member": "e⁻ + MnO → Mn⁺ + O + 2 e⁻", "note": "CCSD(T) is unsure, since its triples move it by 0.73 eV for this value.", "ωB97M-V": 11.06, "PBE0-D3(BJ)": 11.09, "r²SCAN-D4": 11.78, "B2GP-PLYP-D3(BJ)": 10.58, "CCSD(T)": 11.1}, {"member": "e⁻ + MnOBr → MnBr⁺ + O + 2 e⁻", "note": "In ωB97M-V, MnOBr is a mixture of spins (⟨S²⟩ is 6.79, against 6.00 for a pure quintet), and no energy is corrected for that.", "ωB97M-V": 11.7, "PBE0-D3(BJ)": 11.68, "r²SCAN-D4": 12.06, "B2GP-PLYP-D3(BJ)": 11.5, "CCSD(T)": 11.74}, {"member": "e⁻ + MnOBr2 → MnBr2⁺ + O + 2 e⁻", "note": "ωB97M-V is 0.41 eV from CCSD(T) for this value, so the main value is unsure. CCSD(T) is unsure, since its triples move it by 1.01 eV for this value. Its own record has more doubts.", "ωB97M-V": 12.4, "PBE0-D3(BJ)": 12.43, "r²SCAN-D4": 13.37, "B2GP-PLYP-D3(BJ)": 11.94, "CCSD(T)": 12.81}], "agreement": {"margin": 0.05, "all methods": {"on_each_member's_sign": {"agree": 3, "disagree": 0}, "on_each_pair's_order": {"agree": 3, "disagree": 0}}, "PBE0-D3(BJ) against ωB97M-V": {"on_each_member's_sign": {"agree": 3, "disagree": 0}, "on_each_pair's_order": {"agree": 3, "disagree": 0}, "mean_difference": 0.0133, "mean_absolute_difference_as_percent_of_the_mean_size": 0.2, "mean_absolute_difference_in_changes_between_members_as_percent_of_their_mean_size": 3.7}, "r²SCAN-D4 against ωB97M-V": {"on_each_member's_sign": {"agree": 3, "disagree": 0}, "on_each_pair's_order": {"agree": 3, "disagree": 0}, "mean_difference": 0.683, "mean_absolute_difference_as_percent_of_the_mean_size": 5.8, "mean_absolute_difference_in_changes_between_members_as_percent_of_their_mean_size": 45.5}, "B2GP-PLYP-D3(BJ) against ωB97M-V": {"on_each_member's_sign": {"agree": 3, "disagree": 0}, "on_each_pair's_order": {"agree": 3, "disagree": 0}, "mean_difference": -0.38, "mean_absolute_difference_as_percent_of_the_mean_size": 3.2, "mean_absolute_difference_in_changes_between_members_as_percent_of_their_mean_size": 20.9}, "CCSD(T) against ωB97M-V": {"on_each_member's_sign": {"agree": 3, "disagree": 0}, "on_each_pair's_order": {"agree": 3, "disagree": 0}, "mean_difference": 0.163, "mean_absolute_difference_as_percent_of_the_mean_size": 1.4, "mean_absolute_difference_in_changes_between_members_as_percent_of_their_mean_size": 27.6}}}, {"quantity": "the threshold at 0 K of dissociative attachment, with the electron on what remains, in eV", "methods_and_checks": ["A threshold is the least energy that an electron has to bring for the parts at rest, with no barrier or resonance calculated, and a negative one means that the step gives out energy. Single points in PySCF, in a triple-zeta basis with diffuse functions (quadruple zeta for CCSD(T)), on ωB97X-D3(BJ) structures, with a shared spin–orbit shift and, unless the value is vertical, zero-point energy. A member may never have been made. Each ion has the lowest form that any start reached. Other isomers weren't searched for, and may lie lower. Thresholds of attachment aren't checked against measurements."], "members": [{"member": "e⁻ + MnOBr → MnBr⁻ + O", "note": "In ωB97M-V, MnOBr is a mixture of spins (⟨S²⟩ is 6.79, against 6.00 for a pure quintet), and no energy is corrected for that.", "ωB97M-V": 2.42, "PBE0-D3(BJ)": 2.65, "r²SCAN-D4": 3.08, "B2GP-PLYP-D3(BJ)": 2.32, "CCSD(T)": 2.45}, {"member": "e⁻ + MnOBr2 → MnBr2⁻ + O", "note": "ωB97M-V is 0.54 eV from CCSD(T) for this value, so the main value is unsure. CCSD(T) is unsure, since its triples move it by 0.90 eV for this value. Its own record has more doubts.", "ωB97M-V": 0.41, "PBE0-D3(BJ)": 0.88, "r²SCAN-D4": 1.9, "B2GP-PLYP-D3(BJ)": 0.26, "CCSD(T)": 0.96}], "agreement": {"margin": 0.05, "all methods": {"on_each_member's_sign": {"agree": 2, "disagree": 0}, "on_each_pair's_order": {"agree": 1, "disagree": 0}}, "PBE0-D3(BJ) against ωB97M-V": {"on_each_member's_sign": {"agree": 2, "disagree": 0}, "on_each_pair's_order": {"agree": 1, "disagree": 0}, "mean_difference": 0.35, "mean_absolute_difference_as_percent_of_the_mean_size": 24.7, "mean_absolute_difference_in_changes_between_members_as_percent_of_their_mean_size": 11.9}, "r²SCAN-D4 against ωB97M-V": {"on_each_member's_sign": {"agree": 2, "disagree": 0}, "on_each_pair's_order": {"agree": 1, "disagree": 0}, "mean_difference": 1.08, "mean_absolute_difference_as_percent_of_the_mean_size": 76.0, "mean_absolute_difference_in_changes_between_members_as_percent_of_their_mean_size": 41.3}, "B2GP-PLYP-D3(BJ) against ωB97M-V": {"on_each_member's_sign": {"agree": 2, "disagree": 0}, "on_each_pair's_order": {"agree": 1, "disagree": 0}, "mean_difference": -0.125, "mean_absolute_difference_as_percent_of_the_mean_size": 8.8, "mean_absolute_difference_in_changes_between_members_as_percent_of_their_mean_size": 2.5}, "CCSD(T) against ωB97M-V": {"on_each_member's_sign": {"agree": 2, "disagree": 0}, "on_each_pair's_order": {"agree": 1, "disagree": 0}, "mean_difference": 0.29, "mean_absolute_difference_as_percent_of_the_mean_size": 20.5, "mean_absolute_difference_in_changes_between_members_as_percent_of_their_mean_size": 25.9}}}]}